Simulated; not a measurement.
{"formula": "La4RhSn", "space_group": "C2/c", "property": "electric field gradients and quadrupole couplings", "method": {"name": "r²SCAN", "program": "dft", "known_error": "In our tests on 74 crystals, 83 quadrupole couplings of various elements lay typically 10% from the measured ones, and within 25% four times in five, though small ones can be far off."}, "notes": ["The gradients are for atoms at rest. Vzz is the tensor's principal value of largest size. A coupling is the size of eQVzz/h, for the isotope's tabulated quadrupole moment Q (Stone, IAEA, INDC(NDS)-0833, 2021). A site's number counts its element's sites in the structure's order.", "Spin–orbit coupling is left out, which can move the gradients at and beside Sn. In our tests it moved some heavy elements' by next to nothing, and Bi's in Bi₂Se₃ by over half."], "caution": "Some of these results are doubtful; see the notes after them.", "structure": {"cell": {"a": 16.003, "b": 6.004, "c": 8.237, "beta": 105.41}, "sites": [["La", "8f", 0.0785, 0.1451, 0.936], ["La", "8f", 0.1768, 0.3779, 0.6348], ["Rh", "4c", 0.25, 0.25, 0], ["Sn", "4e", 0, 0.356, 0.25]], "relaxed_in": "r²SCAN", "starting_structure": "a calculated one from the Alexandria database"}, "values": {"sites": {"La1": {"Vzz_1e21_V_per_m2": -10.8, "asymmetry": 0.83, "Vzz_axis": "at 71° to its shortest bond (to Rh)", "isotope": "139La", "quadrupole_coupling_size_MHz": 54.0, "highest_NQR_line_MHz": 10.7}, "La2": {"Vzz_1e21_V_per_m2": -10.9, "asymmetry": 0.93, "Vzz_axis": "at 89° to its shortest bond (to Rh)", "isotope": "139La", "quadrupole_coupling_size_MHz": 54.5, "highest_NQR_line_MHz": 10.6}, "Rh": {"Vzz_1e21_V_per_m2": 13.5, "asymmetry": 0.72}, "Sn": {"Vzz_1e21_V_per_m2": 4.34, "asymmetry": 0.4}}}, "ground_state": {"method": "r²SCAN", "program": "dft", "energy_above_hull_meV_per_atom": 94, "magnetic_order": "none"}, "notes_on_the_results": {"notes": ["At Rh and Sn, a coarser mesh of k-points may change the gradient by up to a quarter, or by 0.04 × 10²¹ V/m² where it is small.", "Where the asymmetry is near 1, Vzz's sign and axis say little."]}, "run_times": {"this_property": ["r²SCAN single point with electric field gradients, 2 runs (12 atoms): 27 s (240 k-points) and 65 s (512 k-points) on 16 vCPUs (Intel Xeon)."]}}